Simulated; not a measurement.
{"formula": "Ag2PbGeS4", "space_group": "Ama2", "property": "band gap under pressure", "method": {"name": "r²SCAN, from cells of slightly less and more volume with the shape and atoms relaxed, at 0 K", "program": "dft", "known_error": "In our tests of r²SCAN on nine mostly stiff crystals without moments, the gap's dE/d ln V was on average 1.0 eV from the measured one and its dE/dP 7 meV per GPa, though a soft crystal's error per GPa can be many times that."}, "notes": ["The slopes leave out spin–orbit coupling, which can change them.", "The remaining notes are on the crystal's structure and ground state.", "r²SCAN puts Cu's and Ag's filled d levels too high, so such a compound's gap is typically 0.6 to 1.1 eV too narrow, and can close.", "With spin–orbit coupling a gap in r²SCAN is usually too narrow, so it needn't be nearer the real one than the gap without."], "caution": "Some of these results are doubtful; see the notes after them.", "values": {"gap_slope_with_pressure_meV_per_GPa": -121, "gap_slope_with_log_volume_eV": 3.89, "least_direct_gap_slope_with_log_volume_eV": null, "hydrostatic_bulk_modulus_GPa": 32.2}, "structure": {"cell": {"a": 10.184, "b": 10.399, "c": 6.887}, "sites": [["Ag", "8c", 0.099, 0.117, 0], ["Pb", "4a", 0, 0, 0.484], ["Ge", "4b", 0.25, 0.2986, 0.4461], ["S", "4b", 0.25, 0.1172, 0.6148], ["S", "4b", 0.25, 0.4599, 0.6574], ["S", "8c", 0.0692, 0.3025, 0.2628]], "relaxed_in": "r²SCAN", "starting_structure": "a calculated one from the Materials Project"}, "ground_state": {"method": "r²SCAN", "program": "dft", "energy_above_hull_meV_per_atom": 0, "band_gap_eV": 1.72, "band_gap_with_spin_orbit_eV": 1.3, "magnetic_order": "none"}, "notes_on_the_results": {"notes": ["With 2% less and more volume (steps of 0.02 in ln V), and the shape and atoms relaxed, the pressure changes by +0.68 and −0.60 GPa, which is a bulk modulus of 32.2 GPa. Each 1% of volume changes a by 0.12%, b by 0.28% and c by 0.60%.", "The r²SCAN gap changes by −76 meV when squeezed and by +80 meV when stretched, so dE/d ln V is 3.89 eV and dE/dP is −121.1 meV per GPa.", "The least direct gap changes by −71 meV when squeezed and by +81 meV when stretched. Those make no single slope. The squeezed side alone gives a dE/d ln V of 3.55 eV and the stretched side 4.05, and neither counts as a result.", "Its elastic constants didn't settle whether the structure is mechanically stable, and these results are for it with its symmetry kept."]}, "run_times": {"this_property": ["r²SCAN relaxation in a fixed cell, 8 runs (16 atoms, 108 k-points): from 21 s (3 steps) to 45 s (6 steps) on 16 vCPUs (AMD EPYC), summing to 3.7 min.", "r²SCAN single point with band energies, 3 runs (16 atoms, 32 k-points, bands at 26 k-points): 29 to 49 s each on 4 vCPUs (AMD EPYC), summing to 2.1 min.", "Together these used 68 vCPU-minutes."]}}